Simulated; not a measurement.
{"formula": "Ba3MgNb2O9", "space_group": "P-3m1", "property": "electric field gradients and quadrupole couplings", "method": {"name": "r²SCAN", "program": "dft", "known_error": "In our tests on 74 crystals, 83 quadrupole couplings of various elements lay typically 10% from the measured ones, and within 25% four times in five, though small ones can be far off."}, "notes": ["The gradients are for atoms at rest. Vzz is the tensor's principal value of largest size. A coupling is the size of eQVzz/h, for the isotope's tabulated quadrupole moment Q (Stone, IAEA, INDC(NDS)-0833, 2021). A site's number counts its element's sites in the structure's order.", "The remaining notes are on the crystal's structure and ground state.", "In a wide-gap oxide of Ti, V, Nb, Ta, Mo or W, the gap in r²SCAN is typically 0 to 15% below the measured edge of absorption, by our tests."], "caution": "Some of these results are doubtful; see the notes after them.", "values": {"sites": {"Ba1": {"Vzz_1e21_V_per_m2": 0.0}, "Ba2": {"Vzz_1e21_V_per_m2": 0.194, "asymmetry": 0.0, "isotope": "137Ba", "quadrupole_coupling_size_MHz": 1.11, "highest_NQR_line_MHz": 0.555}, "Mg": {"Vzz_1e21_V_per_m2": -0.111, "asymmetry": 0.0, "isotope": "25Mg", "quadrupole_coupling_size_MHz": 0.533, "highest_NQR_line_MHz": 0.16}, "Nb": {"Vzz_1e21_V_per_m2": 0.91, "asymmetry": 0.0, "Vzz_axis": "along c", "isotope": "93Nb", "quadrupole_coupling_size_MHz": 7.04, "highest_NQR_line_MHz": 1.17}, "O1": {"Vzz_1e21_V_per_m2": 1.84, "asymmetry": 0.04, "isotope": "17O", "quadrupole_coupling_size_MHz": 1.14, "highest_NQR_line_MHz": 0.342}, "O2": {"Vzz_1e21_V_per_m2": 0.47, "asymmetry": 0.85, "isotope": "17O", "quadrupole_coupling_size_MHz": 0.294, "highest_NQR_line_MHz": 0.08}}}, "structure": {"cell": {"a": 5.785, "c": 7.1}, "sites": [["Ba", "1a", 0, 0, 0], ["Ba", "2d", "1/3", "2/3", 0.3331], ["Mg", "1b", 0, 0, 0.5], ["Nb", "2d", "1/3", "2/3", 0.8211], ["O", "3e", 0.5, 0, 0], ["O", "6i", 0.1718, 0.8282, 0.6745]], "relaxed_in": "r²SCAN", "starting_structure": "a measured one from the Crystallography Open Database"}, "ground_state": {"method": "r²SCAN", "program": "dft", "energy_above_hull_meV_per_atom": 0, "magnetic_order": "none"}, "notes_on_the_results": {"notes": ["By Löwdin's projections, Nb's d orbitals hold 3.09 electrons, and dxy + dx²−y² − (dxz + dyz)/2 − dz² is +0.01, with z along the axis of Vzz. These counts move charge from anions to cations, so they compare only between sites with like neighbours, and to about 0.03 electron. A positive imbalance makes Vzz more positive, but uneven p orbitals, which aren't counted, often outweigh it.", "At Ba1, Vzz is under 0.005 in size, and is counted as zero.", "Where the asymmetry is near 1, Vzz's sign and axis say little."]}, "run_times": {"this_property": ["r²SCAN single point with electric field gradients (15 atoms, 243 k-points): 7 s on 4 vCPUs (AMD EPYC).", "r²SCAN single point (15 atoms, 243 k-points): 9 s on 4 vCPUs (AMD EPYC).", "Together these used 64 vCPU-seconds."]}}